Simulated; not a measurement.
{"formula": "FeB2", "space_group": "Pmmn", "property": "magnetic moments under pressure", "method": {"name": "r²SCAN, from cells of slightly less and more volume with the shape and atoms relaxed, at 0 K", "program": "dft", "known_error": "In our tests of r²SCAN on three strongly magnetic metals, the net moment's fall with pressure was within 12% of the measured one in two of them, but three times too small in YFe₂, and in 29 crystals whose d ln m/d ln V was 1 or more, another meta-GGA found no magnetic order in half, and typically differed by a factor of two in the rest."}, "notes": ["The remaining notes are on the crystal's structure and ground state.", "r²SCAN puts the magnetic metals Cr, Fe and Co too low in energy beside many of their compounds, so one that has been made can seem unstable, most of all where that element is among its competing phases."], "caution": "The crystal's structure or ground state is in some doubt; see the notes after the results.", "values": {"log_moment_slope_with_log_volume": 4.85, "hydrostatic_bulk_modulus_GPa": 274}, "structure": {"origin_choice": 2, "cell": {"a": 2.799, "b": 4.355, "c": 3.737}, "sites": [["Fe", "2a", 0.25, 0.25, 0.1511], ["B", "4e", 0.25, 0.0439, 0.6426]], "relaxed_in": "r²SCAN", "starting_structure": "a calculated one from the Alexandria database"}, "ground_state": {"method": "r²SCAN", "program": "dft", "energy_above_hull_meV_per_atom": 65, "magnetic_order": "antiferromagnetic"}, "notes_on_the_results": {"notes": ["With 2% less and more volume (steps of 0.02 in ln V), and the shape and atoms relaxed, in the same magnetic order, the pressure changes by +5.71 and −5.24 GPa, which is a bulk modulus of 274 GPa. Each 1% of volume changes a by 0.42%, b by 0.31% and c by 0.26%.", "The integral of the spin density's size, which is 0.18 μB per atom, changes by −9.40% when squeezed and by +10.02% when stretched, so d ln m/d ln V is 4.85.", "The remaining notes are on the crystal's structure and ground state.", "Another structure of this formula, one from the Materials Project in space group Pnma, lies 25 meV per atom below the crystal.", "DFT often gives a metal weak moments that the real one lacks, so this one's may not be real."]}, "run_times": {"this_property": ["r²SCAN relaxation in a fixed cell, 6 runs (12 atoms, 960 k-points, spin-polarised): from 12 s to 22 s (both of those: 4 steps) on 16 vCPUs (AMD EPYC), summing to 99 s."]}}